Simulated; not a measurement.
{"formula": "YInSe2", "space_group": "R-3m", "property": "phonon spectrum", "method": {"name": "harmonic phonons by finite displacements in r²SCAN+rVV10", "program": "The DFT code for the forces and phonopy 4.13 for the interpolation, with our own scripts for the force constants and sums", "known_error": "In our tests of r²SCAN on insulators without moments, the highest optical frequency at Γ, without any longitudinal shift, was typically 1.3% from the measured one (91 crystals) and the entropy at 298 K 1.2% (62), with nine in ten within about 6 and 4%, but one soft polar mode was 30% too low."}, "notes": ["The force constants are from frozen waves at 8 distinct wavevectors, on a superlattice that is at least 16 Å across.", "The LO–TO splitting is from Born charges and ε∞ found by perturbation theory with r²SCAN.", "The optical frequencies at Γ are without the shift of the longitudinal modes.", "The sums over the modes are given whether or not the crystal survives to each temperature, and leave out anharmonicity and thermal expansion.", "An instability between the calculated wavevectors could be missed, as could a weak one to a uniform strain.", "The Debye temperature is that of a Debye spectrum with the same mean frequency, and can lie far from the usual one, which rests on the sound waves.", "The dispersion's lines are in the reciprocal axes of the conventional cell, and run from Γ up to the wave that doubles the primitive cell. A point with * is interpolated, which is least sure for the lowest branches, and can make a real mode imaginary. At ζ = 0 the longitudinal modes have their shift for that direction.", "Wavevectors q are in the reciprocal axes of the conventional cell."], "caution": "The crystal's structure or ground state is in some doubt; see the notes after the results.", "structure": {"cell": {"a": 4.107, "c": 23.024}, "sites": [["Y", "3a", 0, 0, 0], ["In", "3b", 0, 0, 0.5], ["Se", "6c", 0, 0, 0.2633]], "relaxed_in": "r²SCAN+rVV10", "starting_structure": "a calculated one, made by putting other elements into a structure from the Materials Project or the Crystallography Open Database and relaxing it with the learned potential PET-OMat"}, "values": {"has_imaginary_modes": false, "highest_frequency_cm-1": 230, "optical_frequencies_at_gamma_cm-1": [47, 47, 68, 128, 128, 150, 150, 160, 204], "highest_longitudinal_frequency_at_gamma_cm-1": 230, "frequencies_at_zone_boundary_cm-1": {"q = (0, 1/2, 1)": [31, 44, 52, 82, 82, 121, 126, 133, 148, 155, 162, 190], "q = (1/2, 0, 1/2)": [37, 46, 67, 83, 85, 109, 120, 125, 150, 159, 160, 204], "q = (0, 0, 3/2)": [37, 37, 39, 39, 69, 92, 124, 124, 151, 151, 167, 229]}, "dispersion_cm-1": {"(ζ, 0, 0)": {"ζ = 0": [0, 0, 0, 47, 57, 68, 128, 128, 150, 160, 204, 214], "ζ = 3/8*": [38, 44, 62, 78, 81, 112, 122, 131, 151, 152, 163, 203], "ζ = 3/4": [29, 39, 50, 59, 72, 86, 128, 141, 150, 155, 177, 196], "ζ = 9/8*": [36, 37, 48, 54, 60, 82, 123, 132, 152, 153, 179, 216], "ζ = 3/2": [31, 44, 52, 82, 82, 121, 126, 133, 148, 155, 162, 190]}, "(ζ, ζ, 0)": {"ζ = 0": [0, 0, 0, 47, 57, 68, 128, 128, 150, 160, 204, 214], "ζ = 1/6*": [36, 42, 59, 71, 76, 97, 130, 130, 151, 155, 175, 200], "ζ = 1/4": [32, 50, 59, 73, 97, 111, 131, 135, 153, 157, 169, 182], "ζ = 1/3*": [29, 58, 58, 79, 116, 116, 123, 128, 151, 157, 177, 178], "ζ = 1/2": [31, 44, 52, 82, 82, 121, 126, 133, 148, 155, 162, 190]}, "(0, 0, ζ)": {"ζ = 0": [0, 0, 0, 47, 47, 124, 128, 128, 150, 150, 160, 230], "ζ = 3/8*": [12, 12, 21, 46, 46, 121, 127, 127, 150, 150, 161, 230], "ζ = 3/4*": [23, 23, 41, 45, 45, 112, 126, 126, 151, 151, 164, 230], "ζ = 9/8*": [32, 32, 43, 43, 59, 100, 125, 125, 151, 151, 166, 229], "ζ = 3/2": [37, 37, 39, 39, 69, 92, 124, 124, 151, 151, 167, 229]}}, "density_of_states": {"bin_width_cm-1": 20, "percent_of_modes": [0, 10, 16, 10, 8, 7, 16, 17, 6, 7, 3, 0]}, "mean_frequency_cm-1": 110, "mean_frequency_by_element_cm-1": {"Y": 141, "In": 51, "Se": 124}, "debye_temperature_of_the_mean_frequency_K": 211, "widest_gap_cm-1": 6, "branch_groups": [{"branches": 8, "range_cm-1": [0, 141], "kinetic_energy_percent": {"Se": 50, "In": 37, "Y": 13}}, {"branches": 4, "range_cm-1": [147, 230], "kinetic_energy_percent": {"Se": 51, "Y": 49}}], "zero_point_energy_meV_per_atom": 20.5, "vibrational_free_energy_meV_per_atom": {"50 K": 19, "100 K": 12, "200 K": -17, "298 K": -58, "600 K": -227, "1000 K": -511}, "vibrational_entropy_J_per_K_mol_atoms": {"50 K": 8.4, "100 K": 19.7, "200 K": 34.9, "298 K": 44.5, "600 K": 61.6, "1000 K": 74.3}, "isochoric_heat_capacity_J_per_K_mol_atoms": {"50 K": 12.4, "100 K": 19.9, "200 K": 23.4, "298 K": 24.2, "600 K": 24.8, "1000 K": 24.9}, "isochoric_specific_heat_at_298_K_J_per_g_K": 0.268, "mean_on_site_force_constant_N_per_m": {"Y": 118, "In": 21, "Se": 78}, "rms_displacement_along_one_axis_at_298_K_Å": {"Y": 0.096, "In": 0.179, "Se": 0.102}, "rms_displacement_along_one_axis_at_0_K_Å": {"Y": 0.041, "In": 0.057, "Se": 0.045}, "rms_displacement_by_axis_at_298_K_Å": {"Y": {"c": 0.108, "perpendicular to c": 0.089}, "In": {"c": 0.209, "perpendicular to c": 0.161}, "Se": {"c": 0.105, "perpendicular to c": 0.1}}}, "ground_state": {"method": "r²SCAN+rVV10", "program": "dft", "energy_above_hull_meV_per_atom": 33, "magnetic_order": "none"}, "notes_on_the_results": {"notes": ["The zone's boundary is listed only where a wave doubles the cell. The softest mode there has 99% of its kinetic energy on In, and moves the atoms mostly along c. In moves furthest.", "The remaining notes are on the crystal's structure and ground state.", "At its size, the gap in r²SCAN+rVV10 is typically 20 to 40% too narrow, by our tests, and can be under half the real one."]}, "run_times": {"this_property": ["r²SCAN+rVV10 single point (4 atoms, 512 k-points): 11 s on 4 vCPUs (AMD EPYC).", "r²SCAN+rVV10 single point, 33 runs: from 9 s (4 atoms, 512 k-points) to 40 s (16 atoms, 128 k-points) on 16 vCPUs (AMD EPYC), summing to 12 min.", "r²SCAN DFPT permittivity and Born charges with their ground state (4 atoms, 196 k-points, further k-points of its own for the field's response): 52 s on 4 vCPUs (AMD EPYC).", "phonopy, phonon spectrum and thermal properties from given force constants (4 atoms): 2 s on 4 vCPUs (AMD EPYC).", "phonopy, phonon density of states from given force constants (4 atoms): 2 s on 4 vCPUs (AMD EPYC).", "phonopy, phonon dispersion from given force constants (4 atoms): 2 s on 4 vCPUs (AMD EPYC).", "Together these used 3.4 vCPU-hours."]}}